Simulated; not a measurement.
{"formula": "CaBi2F11", "space_group": "Ibam", "property": "band gap", "method": {"name": "HSE06, without phonons or spin–orbit coupling, but for the values that name the coupling", "program": "dft", "known_error": "In our tests HSE06 closed several narrow gaps, of up to 0.3 eV, and an optical one of 0.75 eV. A zero can also be false where the real crystal has a lower symmetry."}, "notes": ["The calculation keeps the crystal's symmetry, so it could miss a gap that needs orbitals or charges to order, or atoms to pair."], "caution": "The crystal's structure or ground state is in some doubt; see the notes after the results.", "values": {"band_gap_eV": 0.0, "band_gap_with_spin_orbit_eV": 0.0}, "structure": {"cell": {"a": 8.078, "b": 10.159, "c": 10.775}, "sites": [["Ca", "4a", 0, 0, 0.25], ["Bi", "8j", 0.1435, 0.3186, 0], ["F", "4d", 0.5, 0, 0], ["F", "8j", 0.1281, 0.7159, 0], ["F", "16k", 0.1025, 0.184, 0.1403], ["F", "16k", 0.2327, 0.0722, 0.3672]], "relaxed_in": "r²SCAN", "starting_structure": "a calculated one from the Alexandria database"}, "ground_state": {"method": "r²SCAN", "program": "dft", "energy_above_hull_meV_per_atom": 60, "band_gap_eV": 0.0, "band_gap_with_spin_orbit_eV": 0.0, "magnetic_order": "none"}, "notes_on_the_results": {"notes": ["When HSE06 is made self-consistent with spin–orbit coupling, there is still no gap.", "The remaining notes are on the crystal's structure and ground state.", "The ground state's Fermi level lies about 0.9 eV above a gap of about 1.3 eV, with 2 electrons between them for every 28 atoms.", "By the formula's charges, its Bi has a partly filled s shell, so in the real crystal those ions may split into two valences and open a gap. In our tests BaBiO₃, SrBiO₃ and BiO₂ were metals with one Bi site, but had gaps in lower forms with two."]}, "run_times": {"this_property": ["HSE06 single point with band energies (28 atoms, 45 k-points, bands at 8 k-points): 54 s on 16 vCPUs (AMD EPYC).", "r²SCAN+SOC single point with band energies (28 atoms, 4×4×4 k-mesh, with a search for the band edges over many further k-points): 36 s on 16 vCPUs (AMD EPYC).", "HSE06+SOC single point with band energies (28 atoms, 45 k-points, bands at 2 k-points): 7.0 min on 16 vCPUs (AMD EPYC).", "Together these used 2.3 vCPU-hours."]}}